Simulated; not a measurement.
{"formula": "Tl2PbSiTe4", "space_group": "I-42m", "property": "refractive index and optical absorption", "method": {"name": "r²SCAN with spin–orbit coupling, by independent particles, with the shift that would give HSE06's gap without the coupling, and without excitons, local fields or phonons", "program": "dft", "known_error": "In our tests it missed 15 measured gaps of compounds of Tl, Pb or Bi by 0.4 eV on average, mostly too low, and eight refractive indices were 4% too high."}, "notes": ["Each transition is smeared by 0.1 eV, which limits how well an onset is placed.", "The remaining notes are on the crystal's structure and ground state.", "The ground state's two gaps alone don't show whether spin–orbit coupling has inverted the bands.", "Without spin–orbit coupling, the gap in r²SCAN+rVV10 of a compound of Pb, Bi or Po can be far wider than the real one, as it is in PbTe and Bi₂Te₃.", "With spin–orbit coupling a gap in r²SCAN+rVV10 is usually too narrow, unless the bands are inverted, so it needn't be nearer the real one than the gap without."], "structure": {"cell": {"a": 8.335, "c": 7.618}, "sites": [["Tl", "4c", 0, 0.5, 0], ["Pb", "2a", 0, 0, 0], ["Si", "2b", 0, 0, 0.5], ["Te", "8i", 0.1762, 0.1762, 0.3067]], "relaxed_in": "r²SCAN+rVV10", "starting_structure": "a calculated one, made by putting other elements into a structure from the Materials Project or the Crystallography Open Database and relaxing it with the learned potential PET-OMat"}, "values": {"refractive_index_at_long_wavelengths": 3.64, "electronic_permittivity": 13.3, "refractive_index_at_589_nm": 4.21, "refractive_index_at_589_nm_by_polarisation": {"across c": 3.98, "along c": 4.65}, "birefringence_at_long_wavelengths": 0.398, "birefringence_at_589_nm": 0.674, "abbe_number": null, "onset_of_direct_absorption_at_1_per_μm_eV": 0.88, "onset_above_band_gap_eV": 0.31, "onset_of_direct_absorption_at_10_per_μm_eV": 1.64, "direct_absorption_at_589_nm_per_μm": 31, "efficiency_of_an_ideal_solar_cell_0.5_μm_thick_by_direct_absorption_percent": 14.7}, "ground_state": {"method": "r²SCAN+rVV10", "program": "dft", "energy_above_hull_meV_per_atom": 23, "magnetic_order": "none"}, "notes_on_the_results": {"notes": ["Every transition is moved up by 0.16 eV, which without the coupling would make the least direct gap 1.18 eV, as in HSE06. The coupling narrows r²SCAN's least direct gap by 0.48 eV, to 0.54 eV, which the shift makes 0.70 eV. It narrows r²SCAN's band gap by 0.48 eV, and the same change turns the 1.05 eV in HSE06 into 0.57 eV.", "Up to 8 eV, the mean ε₂, smoothed by 0.1 eV, has a peak of 15 at 3.4 eV.", "Light of 589 nm lies above the direct gap, so the index there is the real part of a complex one, which we haven't tested and which can change fast with the wavelength. The mean index doesn't rise from 656 nm to 486, where it is 4.37 and 3.93, so it has no Abbe number.", "Sunlight (AM1.5G) offers 63.7 mA/cm² above the band gap of 0.57 eV, of which a film 500 nm thick on a mirror, with no reflection at its front, absorbs 53.2 by direct transitions. With only the radiative loss of a perfect absorber with that gap, a film's efficiency would be 14.7%.", "Without the coupling, by the same functional and shift, absorption would reach 1 per μm at 1.41 eV, which is 0.36 eV above its band gap of 1.05 eV; at 589 nm the absorption would be 13 per μm and the index 4.59; a film's efficiency would be 22.4%."]}, "run_times": {"this_property": ["r²SCAN single point, 2 runs (8 atoms): 6 s (32 k-points) and 12 s (192 k-points) on 4 vCPUs (Intel Xeon).", "r²SCAN single point with band energies, 2 runs (8 atoms, 5×5×5 k-mesh): 12 s (bands at 22 k-points) and 43 s (bands at 60 k-points) on 4 vCPUs.", "HSE06 single point with band energies (8 atoms, 4×4×4 k-mesh, bands at 4 k-points): 25 s on 16 vCPUs (Intel Xeon).", "r²SCAN+SOC single point with band energies (8 atoms, 4×4×4 k-mesh, with a search for the band edges over many further k-points): 11 s on 16 vCPUs (Intel Xeon).", "r²SCAN+SOC ground state and band symmetries (8 atoms, 4×4×4 k-mesh): 34 s on 16 vCPUs (Intel Xeon).", "r²SCAN+SOC single point with independent-particle optics (8 atoms, 192 k-points, 5,184-point k-mesh for the optics, 200 bands): 10 min on 16 vCPUs (Intel Xeon).", "r²SCAN single point with independent-particle optics (8 atoms, 192 k-points, 5,184-point k-mesh for the optics, 100 bands): 2.3 min on 16 vCPUs (Intel Xeon).", "r²SCAN single point with independent-particle optics (8 atoms, 5×5×5 k-mesh, 100 bands, k·p interpolation between the k-points): 35 s on 4 vCPUs (Intel Xeon).", "Together these used 3.7 vCPU-hours."]}}